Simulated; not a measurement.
{"series": "Grain boundaries in Ag (fcc): symmetric tilt about [-111]", "what_changes": "the tilt angle, which is 0° on (110)", "about": "These values are gathered from the members' own records, and the series may have further members that aren't given here. A pair of members is compared in the methods that have both. The methods disagree on it if two put it in opposite orders, each by more than any stated margin, and it's otherwise too close to tell if one is within that margin. Signs are counted likewise. A percentage is null where the mean size is within the margin. Agreement between methods doesn't show that they're right.", "quantities": [{"quantity": "the boundary's energy, in J/m²", "methods_and_checks": ["DFT at 0 K in the DFT code, on the lowest form that a search with potentials found, but for any that was set aside. r²SCAN relaxed it, and PBEsol and RPBE are single points, scaled to their own bulk volumes. The parted faces keep the boundary's repeat, with no larger reconstruction, and may keep part of the boundary. This sort missed its lab check, of clean boundaries in metals. The median of three of our higher-energy boundaries stood for a polycrystal. The energies were measured hot, and ours are at 0 K. Works of separation are unchecked."], "members": [{"member": "21.8°, Σ21 (541)[-111] symmetric tilt boundary", "note": "The grains are distorted even in their middles (an atom's neighbours lie up to 0.13 Å from their places), so the two boundaries interact. ", "r²SCAN": 0.491, "PBEsol": 0.589, "RPBE": 0.39}, {"member": "27.8°, Σ13 (431)[-111] symmetric tilt boundary", "r²SCAN": 0.538, "PBEsol": 0.638, "RPBE": 0.428}, {"member": "38.2°, Σ7 (321)[-111] symmetric tilt boundary", "r²SCAN": 0.533, "PBEsol": 0.647, "RPBE": 0.422}, {"member": "46.8°, Σ19 (532)[-111] symmetric tilt boundary", "r²SCAN": 0.545, "PBEsol": 0.658, "RPBE": 0.435}, {"member": "60.0°, Σ3 (112)[1-10] symmetric tilt boundary", "note": "Few or none of the search's random starts led straight to this form, so a lower one may well exist. A lower candidate was set aside, since its grains had distorted to their middles or its relaxation hadn't ended. With all its atoms free, the cleaved cell's thin grains or its second boundary changed, and r²SCAN's work of separation was 1.71 J/m². So the half of it around that boundary was held, which can leave the work a few per cent high. The grains are distorted even in their middles (an atom's neighbours lie up to 0.15 Å from their places), so the two boundaries interact. ", "r²SCAN": 0.365, "PBEsol": 0.437, "RPBE": 0.291}], "agreement": {"margin": 0.02, "all methods": {"on_each_member's_sign": {"agree": 5, "disagree": 0}, "on_each_pair's_order": {"agree": 7, "disagree": 0, "too_close_to_tell": 3}}, "PBEsol against r²SCAN": {"on_each_member's_sign": {"agree": 5, "disagree": 0}, "on_each_pair's_order": {"agree": 7, "disagree": 0, "too_close_to_tell": 3}, "mean_difference": 0.0994, "mean_absolute_difference_as_percent_of_the_mean_size": 20.1, "mean_absolute_difference_in_changes_between_members_as_percent_of_their_mean_size": 24.3}, "RPBE against r²SCAN": {"on_each_member's_sign": {"agree": 5, "disagree": 0}, "on_each_pair's_order": {"agree": 7, "disagree": 0, "too_close_to_tell": 3}, "mean_difference": -0.101, "mean_absolute_difference_as_percent_of_the_mean_size": 20.5, "mean_absolute_difference_in_changes_between_members_as_percent_of_their_mean_size": 20.4}}}, {"quantity": "the work of separation, in J/m²", "methods_and_checks": ["DFT at 0 K in the DFT code, on the lowest form that a search with potentials found, but for any that was set aside. r²SCAN relaxed it, and PBEsol and RPBE are single points, scaled to their own bulk volumes. The parted faces keep the boundary's repeat, with no larger reconstruction, and may keep part of the boundary. This sort missed its lab check, of clean boundaries in metals. The median of three of our higher-energy boundaries stood for a polycrystal. The energies were measured hot, and ours are at 0 K. Works of separation are unchecked."], "members": [{"member": "21.8°, Σ21 (541)[-111] symmetric tilt boundary", "note": "The grains are distorted even in their middles (an atom's neighbours lie up to 0.13 Å from their places), so the two boundaries interact. ", "r²SCAN": 1.68, "PBEsol": 1.83, "RPBE": 0.96}, {"member": "27.8°, Σ13 (431)[-111] symmetric tilt boundary", "r²SCAN": 1.63, "PBEsol": 1.77, "RPBE": 0.92}, {"member": "38.2°, Σ7 (321)[-111] symmetric tilt boundary", "r²SCAN": 1.64, "PBEsol": 1.77, "RPBE": 0.93}, {"member": "46.8°, Σ19 (532)[-111] symmetric tilt boundary", "r²SCAN": 1.6, "PBEsol": 1.72, "RPBE": 0.89}, {"member": "60.0°, Σ3 (112)[1-10] symmetric tilt boundary", "note": "Few or none of the search's random starts led straight to this form, so a lower one may well exist. A lower candidate was set aside, since its grains had distorted to their middles or its relaxation hadn't ended. With all its atoms free, the cleaved cell's thin grains or its second boundary changed, and r²SCAN's work of separation was 1.71 J/m². So the half of it around that boundary was held, which can leave the work a few per cent high. The grains are distorted even in their middles (an atom's neighbours lie up to 0.15 Å from their places), so the two boundaries interact. ", "r²SCAN": 1.72, "PBEsol": 1.88, "RPBE": 1.0}], "agreement": {"margin": 0.04, "all methods": {"on_each_member's_sign": {"agree": 5, "disagree": 0}, "on_each_pair's_order": {"agree": 4, "disagree": 0, "too_close_to_tell": 6}}, "PBEsol against r²SCAN": {"on_each_member's_sign": {"agree": 5, "disagree": 0}, "on_each_pair's_order": {"agree": 5, "disagree": 0, "too_close_to_tell": 5}, "mean_difference": 0.14, "mean_absolute_difference_as_percent_of_the_mean_size": 8.5, "mean_absolute_difference_in_changes_between_members_as_percent_of_their_mean_size": 34.5}, "RPBE against r²SCAN": {"on_each_member's_sign": {"agree": 5, "disagree": 0}, "on_each_pair's_order": {"agree": 4, "disagree": 0, "too_close_to_tell": 6}, "mean_difference": -0.714, "mean_absolute_difference_as_percent_of_the_mean_size": 43.2, "mean_absolute_difference_in_changes_between_members_as_percent_of_their_mean_size": 10.3}}}, {"quantity": "the excess volume, in Å³/Å²", "methods_and_checks": ["DFT at 0 K in the DFT code, on the lowest form that a search with potentials found, but for any that was set aside. r²SCAN relaxed it, and PBEsol and RPBE are single points, scaled to their own bulk volumes. The parted faces keep the boundary's repeat, with no larger reconstruction, and may keep part of the boundary. This sort missed its lab check, of clean boundaries in metals. The median of three of our higher-energy boundaries stood for a polycrystal. The energies were measured hot, and ours are at 0 K. Works of separation are unchecked."], "members": [{"member": "21.8°, Σ21 (541)[-111] symmetric tilt boundary", "note": "The grains are distorted even in their middles (an atom's neighbours lie up to 0.13 Å from their places), so the two boundaries interact. ", "r²SCAN": 0.3}, {"member": "27.8°, Σ13 (431)[-111] symmetric tilt boundary", "r²SCAN": 0.35}, {"member": "38.2°, Σ7 (321)[-111] symmetric tilt boundary", "r²SCAN": 0.3}, {"member": "46.8°, Σ19 (532)[-111] symmetric tilt boundary", "r²SCAN": 0.29}, {"member": "60.0°, Σ3 (112)[1-10] symmetric tilt boundary", "note": "Few or none of the search's random starts led straight to this form, so a lower one may well exist. A lower candidate was set aside, since its grains had distorted to their middles or its relaxation hadn't ended. With all its atoms free, the cleaved cell's thin grains or its second boundary changed, and r²SCAN's work of separation was 1.71 J/m². So the half of it around that boundary was held, which can leave the work a few per cent high. The grains are distorted even in their middles (an atom's neighbours lie up to 0.15 Å from their places), so the two boundaries interact. ", "r²SCAN": 0.14}]}]}